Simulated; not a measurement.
{"property": "capture of carriers at a defect's level", "host": "4H-SiC", "formula": "SiC", "space_group": "P6_3mc", "defect": "B on a site of C next to Sc on a site of Si", "symbol": "B_C–Sc_Si", "level": "(+2/+1)", "lies_on": "the hexagonal site of C and the quasi-cubic site of Si", "method": "Every value is calculated by DFT, and not measured, in our plane-wave PAW DFT code. Each is under its method's name: the screened hybrid HSE06; DD-r²SCAN, which is r²SCAN with a share of 1/ε∞ = 0.151 of unscreened exact exchange; the middle-range hybrid HISS; or plain r²SCAN, whose gap is too narrow. The cell has 160 sites, on r²SCAN's lattice, with a shifted 2×2×2 k-mesh and smooth cutoffs centred on 390 eV (HSE06, DD-r²SCAN, HISS and r²SCAN). Each charge's start came from a search of many sites, shapes and spins in r²SCAN and HSE06, on an earlier build. HSE06 relaxed those starts. To find two states that a downhill path joins, one charge's structure is then given the other charge and relaxed. Each method relaxed both states at those spins, and followed each along the line through the minima, with closed shells kept unpolarised. Lower electronic states were searched for at both minima's structures, and not at the other points. The points take a looser SCF tolerance than the default, which moved a test's energy by under 0.2 meV. Where the carrier leaves its orbital on the defect, the difference of the two curves is extended as a straight line. Levels have Kumagai and Oba's correction (Phys. Rev. B 89, 195205), and count from that method's own band edges. The ions beyond the cell are added, as a second vibration that a point charge displaces, to the relaxation energies, Huang–Rhys factors, light, barriers and cross-sections. Cross-sections follow Alkauskas, Yan and Van de Walle (Phys. Rev. B 90, 075202), on each method's anharmonic curves. All take HSE06's electron–phonon coupling with the bands within 26 meV of the edge, uncorrected for the cell's charge, and a point charge's Sommerfeld factor at HSE06's harmonic mean mass. That analysis is by our own code. There is no spin–orbit coupling, dispersion term, vibrational entropy or narrowing of the gap by vibrations.", "lab_check": {"result": "This kind missed most of the marks that were set before it was compared with measurements. Only its levels passed. The figures are HSE06's, mostly for Si, Ge and GaN, and no gate oxide or silicon nitride was checked.", "levels": "Passed in HSE06 and DD-r²SCAN, and missed in the other two. 55 of 57 were found, and missed by 0.13 eV on average (10% of the gap), and by up to 0.67. DD-r²SCAN's missed by 0.13, HISS's by 0.18 and r²SCAN's by 0.28. Differences within a host missed by 0.14 eV, which is 90% of their mean size, though those over 0.2 eV had the right sign in 93% of pairs. The only three in oxides (Ga₂O₃ and ZnO) were all about 0.4 eV too shallow (34 to 71% of their depth). HSE06's gaps of GaN and AlN are 8% too narrow, and the other hybrids' 5 to 16% too wide. Oxides' gaps may be further off.", "relaxation_energies": "Missed. 20 were too large by 0.17 eV on average (53% of the measured mean), as an offset and not a factor, and the other hybrids' were larger still. In GaN about 0.07 eV of that comes from how the measured ones are defined. Changes within a host were good to 28%, and those over 0.1 eV had the right sign in 96% of pairs. Ten phonon energies were 37% too low, largely as they leave out the ions beyond the cell.", "light": "Missed. All 16 energies were too low, by 0.45 eV on average (17%; DD-r²SCAN's missed by 12% and HISS's by 11%) and by up to 1.3 in ZnO, though changes over 0.2 eV within a host all had the right sign. Ten widths in GaN were within 11% on average, but their order was unreliable.", "cross_sections": "Missed badly. 30 of 44 got a value. The 16 that release under three times their relaxation energy were off by a median factor of 10, and by up to 10⁵. The other 14 were off by a median factor of about 6,000, and by up to 10¹⁰ or more, nearly all too low, as were all 7 at attractive centres.", "barriers": "Missed. The cross-sections' own had a value for only 11, which missed by 0.02 eV on average, or as much as their size. Of the 16 classical barriers on the curves, 8 were under 0.1 eV, and the rest were 0.12 to 2.3 eV. So a high barrier or a small cross-section here doesn't show that the real capture is slow."}, "known_error": "A random sample, of 69 levels of 25 defects, was repeated in HSE06 in a cell about twice as large, at one k-point. In gaps over 2 eV the levels moved by 0.3% of the gap on average, the relaxation energies by 1.5% of their mean and the barriers by 5% of theirs. In narrower gaps those were 1.3%, 7% and 27%, the last mostly in a few cases. Cross-sections typically moved under twofold, but at worst by over 10⁵ (in Ge). By the later, fuller set of those repeats, about one in nine distances between the minima, and one in seven Huang–Rhys factors, moved by 10% or more. Searching 26 crossings in all coordinates changed their barriers by about 20% of their mean, and lowered 5 by over 0.1 eV. In a small cell, VASP's HSE06 repeated 172 sums of the two relaxation energies to 0.3% of their mean in the wider gaps, and to 0.5% in the narrower. In one more it ended in another electronic state, and was 55% higher. A barrier that rests on an extended curve is rough. Searching 61 defects again, with three times the random moves, found a lower state at 7 of their 183 stable charges (4%).", "definitions": "Q is the mass-weighted distance along the straight line from the higher charge's minimum (x = 0) to the lower's (x = 1). A charge's relaxation energy is its energy at the other's structure above its own minimum. Its phonon energy is from the cell's curvature along Q about that minimum, and its Huang–Rhys factor counts the phonons in its relaxation. A barrier on the curves is the least classical energy at which the two states meet, with the carrier at its band's edge. Tunnelling or a crossing off the line can make a real activation energy far lower, and a repulsive centre's field adds to it. Marcus's is (released − λ)²/4λ, for the mean relaxation energy λ, where the two are within twofold. A capture is inverted if it releases more than the final charge's relaxation energy. Light's energies are vertical ones, between the level and that band's edge. They're given where they lie in the gap and both charges keep the carrier on the defect, and don't show that it glows. A width is at half height, for a Gaussian. It takes one vibration along the line for all those in the cell, and so is narrower than they would give wherever soft and stiff ones both take part. A cross-section is for direct capture by many phonons alone, into one final structure, and is the coefficient over √(3kT/m), with the density-of-states mass. It leaves out capture through excited or hydrogen-like states, other vibrations, Auger capture and light, so a real one can be far larger. The carrier is taken to be in its band, though many oxides trap holes by themselves. A host's atom between the sites, with an empty site beside it, has sometimes just swung aside by about 1 Å, with its bonds whole. A small v is a vacancy.", "notes_with_values_in_HSE06_unless_they_name_another_method": ["Some of these results are doubtful; see the notes after them."], "band_gap_eV": {"HSE06": 3.14, "DD-r²SCAN": 3.5, "HISS": 3.68, "r²SCAN": 2.61}, "level_above_valence_band_eV": {"HSE06": 0.12, "DD-r²SCAN": 0.06, "HISS": 0.19}, "distance_between_the_minima_u½Å": {"HSE06": 3.46, "DD-r²SCAN": 3.44, "HISS": 3.53}, "longest_move_of_an_atom_Å": {"HSE06": 0.76, "DD-r²SCAN": 0.75, "HISS": 0.78}, "part_of_each_relaxation_energy_from_ions_beyond_the_cell_eV": 0.09, "states": [{"charge": 2, "net_spin_μB": 0, "structure_in_HSE06": "One B lies between the sites, with 2 C at 1.85 to 1.86 Å and 3 Si at 2.06 to 2.11 Å. One Sc lies 0.36 Å from a 4-fold site of Si, with 4 C at 2.12 to 2.79 Å. A 4-fold site of C is empty, 1.34 Å from the B and 1.55 Å from the Sc. Those two atoms are 2.89 Å apart.", "relaxation_energy_eV": {"HSE06": 0.97, "DD-r²SCAN": 0.86, "HISS": 1.3}, "phonon_energy_meV": {"HSE06": 52, "DD-r²SCAN": 50, "HISS": 55}, "Huang_Rhys_factor": {"HSE06": 18.0, "DD-r²SCAN": 16.0, "HISS": 23.0}}, {"charge": 1, "net_spin_μB": 1, "structure_in_HSE06": "One B lies 0.57 Å from a 4-fold site of C, with 3 Si at 1.92 to 1.98 Å and 1 Sc at 2.22 Å. One Sc lies on a 4-fold site of Si, with 4 C at 2.10 to 2.90 Å and 1 B at 2.22 Å. Those two atoms are 2.22 Å apart.", "relaxation_energy_eV": {"HSE06": 1.17, "DD-r²SCAN": 1.27, "HISS": 1.41}, "phonon_energy_meV": {"HSE06": 52, "DD-r²SCAN": 55, "HISS": 62}, "Huang_Rhys_factor": {"HSE06": 21.0, "DD-r²SCAN": 22.0, "HISS": 22.0}}], "electron_capture": {"reaction": "B_C–Sc_Si(+2) + e⁻ → B_C–Sc_Si(+1)", "centre": "attractive", "energy_released_eV": {"HSE06": 3.02, "DD-r²SCAN": 3.45, "HISS": 3.49}, "barrier_rests_on_an_extended_curve_in": "HISS", "barrier_on_the_curves_eV": {"HSE06": "not found, as too few points count", "DD-r²SCAN": "not found, as too few points count", "HISS": "0.9 to over 2.5, by where the extension begins"}, "Marcus's_barrier_eV": {"HSE06": 0.89, "DD-r²SCAN": 1.34, "HISS": 0.84}, "emitted_light_eV": {"HSE06": 1.85, "DD-r²SCAN": 2.18, "HISS": 2.08}, "its_width_at_0_K_eV": {"HSE06": 0.42, "DD-r²SCAN": 0.44}, "no_cross_section": "The curves give none."}, "hole_capture": {"reaction": "B_C–Sc_Si(+1) + h⁺ → B_C–Sc_Si(+2)", "centre": "repulsive", "energy_released_eV": {"HSE06": 0.12, "DD-r²SCAN": 0.06, "HISS": 0.19}, "barrier_rests_on_an_extended_curve_in": "HISS", "barrier_on_the_curves_eV": {"HISS": "0.4 to 0.7, by where the extension begins"}, "Marcus's_barrier_eV": {"HSE06": 0.21, "DD-r²SCAN": 0.24, "HISS": 0.25}, "absorbed_light_that_frees_the_carrier_eV": {"HSE06": 1.29, "DD-r²SCAN": 1.32, "HISS": 1.61}, "direct_multiphonon_cross_section_at_300_K_cm²": {"HSE06": 6e-22, "DD-r²SCAN": 1.4e-22}, "its_range_among_the_hybrids_in_decades": 0.6, "in_HSE06": {"coupling_eV_per_u½Å": 0.068, "coupling_taken_at": "B_C–Sc_Si(+2)", "Sommerfeld_factor_at_300_K": 0.0028, "coefficient_at_300_K_cm³_per_s": 5.5e-15, "cross_section_cm²": {"150 K": "under 1e-24", "450 K": 5.2e-20}, "its_activation_energy_near_300_K_eV": 0.33}}, "agreement_between_methods": {"the_level_lies": {"in the gap's lower half": "HSE06, DD-r²SCAN and HISS"}, "the_electron's_capture_is": {"inverted": "HSE06, DD-r²SCAN and HISS"}, "the_hole's_capture_is": {"not inverted": "HSE06, DD-r²SCAN and HISS"}, "range_of_λ_among_the_hybrids_as_percent_of_its_mean": 25}, "atoms_in_HSE06": {"orbital_that_takes_the_carrier": "By Löwdin's projections at x = 0.43 and one k-point, which can make like atoms differ, it has 16% on B1 (mostly p), 11% on C2 (mostly p), 10% on C1 (mostly p), 8% on Si3 (mostly p) and 7% on Si2 (mostly p), and 8% on the half of the atoms that is furthest from the defect.", "bonds_and_near_distances_that_change_most_Å_from_+2_to_+1": ["C2–B1 1.859 → 2.656", "C1–B1 1.847 → 2.564", "B1–Sc1 2.892 → 2.223", "Si4–C2 2.134 → 1.893", "C1–Si5 2.150 → 1.926", "Si3–B1 2.068 → 1.922"], "columns": "atom | place at x = 0, in Å from the defect's middle | move to x = 1, in Å | moments at x = 0 and 1, in μB | Bader charges likewise", "nearest_atoms": ["B1 | -1.20 0.69 -0.29 | 0.67 -0.35 0.11 | 0.00 0.01 | -0.66 -2.04", "Sc1 | 1.25 -0.73 0.34 | 0.06 -0.06 0.03 | 0.00 0.12 | 1.79 1.77", "C1 | -1.56 2.49 -0.13 | -0.03 0.17 0.06 | 0.00 0.01 | -2.69 -2.70", "C2 | -2.95 0.10 -0.13 | -0.21 -0.07 0.07 | 0.00 0.00 | -2.68 -2.77", "Si1 | -0.24 0.14 -2.08 | 0.13 -0.07 -0.01 | 0.00 0.00 | 2.57 2.73", "Si2 | -1.74 -0.99 0.77 | 0.03 0.05 -0.10 | 0.00 0.00 | 2.63 2.74", "Si3 | -0.01 2.01 0.77 | 0.03 -0.05 -0.09 | 0.00 0.01 | 2.63 2.74", "C3 | 3.15 0.10 -0.08 | 0.00 0.02 -0.01 | 0.00 0.02 | -2.71 -2.70", "C4 | 1.50 -2.79 -0.09 | -0.02 -0.13 -0.05 | 0.00 0.41 | -2.71 -2.37", "C5 | 1.46 -0.84 2.52 | 0.00 -0.01 0.01 | 0.00 0.01 | -2.73 -2.72", "Si4 | -4.69 -0.89 0.61 | -0.01 0.03 -0.02 | 0.00 0.00 | 2.78 2.86", "Si5 | -1.56 4.51 0.61 | -0.01 -0.04 -0.02 | 0.00 0.01 | 2.78 2.84", "C6 | -3.09 5.30 -0.05 | -0.02 0.03 0.00 | 0.00 0.05 | -2.82 -2.79"]}, "curves_in_HSE06": {"columns": "x | Q in u½Å | the cell's energy in eV above its own minimum, of B_C–Sc_Si(+2) | of B_C–Sc_Si(+1). Brackets mark a point that the curve leaves out, as one charge's electrons are changing their state there or before it, and a dash one that wasn't obtained.", "points": ["-0.66 | -2.27 | 2.623 | (4.562)", "-0.51 | -1.75 | 1.428 | 3.284", "-0.35 | -1.22 | 0.632 | 2.349", "-0.21 | -0.73 | 0.205 | 1.727", "0.00 | 0.00 | 0.000 | 1.079", "0.14 | 0.49 | 0.069 | 0.754", "0.29 | 0.99 | 0.235 | 0.499", "0.43 | 1.48 | 0.441 | 0.316", "0.57 | 1.98 | 0.626 | 0.210", "0.71 | 2.47 | 0.750 | 0.171", "0.86 | 2.96 | 0.816 | 0.084", "1.00 | 3.46 | (0.879) | 0.000", "1.19 | 4.13 | (1.143) | 0.193", "1.34 | 4.63 | (1.590) | 0.619", "1.50 | 5.18 | (2.395) | 1.422", "1.66 | 5.72 | (3.587) | 2.626"]}, "host_crystal": {"primitive_cell_Å": ["3.0779 0.0000 0.0000", "-1.5390 2.6655 0.0000", "0.0000 0.0000 10.0772"], "supercell_matrix": [[0, 4, 0], [2, -1, -1], [-5, -2, 0]], "nearest_image_Å": 12.3, "means_over_directions_in_r²SCAN": {"optical_permittivity": 6.64, "static_permittivity": 10.0, "mean_longitudinal_optical_phonon_meV": 121}, "masses_of_one_band_and_valley_in_HSE06": {"electron": {"density_of_states": 0.35, "harmonic_mean": 0.34}, "hole": {"density_of_states": 1.6, "harmonic_mean": 0.68}}}, "notes_on_the_results": {"notes_with_values_in_HSE06_unless_they_name_another_method": ["This B_C–Sc_Si(+2) lies 0.20 eV above the lowest that was found at that charge, which lies on the hexagonal site of C and the hexagonal site of Si. The level between the two charges' lowest states, which needs a change of site, is at 0.32 eV from the valence band's edge.", "In B_C–Sc_Si(+2), B has left its site.", "B_C–Sc_Si(+2) is never the lowest charge (a negative U), by at least 0.15 eV: +3 and 0 are equal at 0.18 eV from the valence band's edge, though their lowest states and its own aren't all on one kind of site.", "The search for starts, in HSE06 or r²SCAN, met a state a little under its own lowest B_C–Sc_Si(+2), at this charge or another, in which the host had rearranged further or another defect had formed. That state wasn't taken as a start.", "At the other charge's structure B_C–Sc_Si(+2) has a lower electronic state than the one whose values are given: by 0.25 eV in HSE06 (net spin 1 μB), 0.31 eV in DD-r²SCAN (net spin 1 μB) and 0.51 eV in HISS (net spin 1 μB).", "B_C–Sc_Si(+1) is never the lowest charge (a negative U), by at least 0.30 eV: +3 and 0 are equal at 0.18 eV from the valence band's edge, though their lowest states and its own aren't all on one kind of site.", "In HSE06 and DD-r²SCAN the carrier moves to other atoms on the way to the conduction band, and the curves follow it. Its first orbital might give a lower barrier.", "In HSE06, DD-r²SCAN and HISS the curves leave out one or more points at or between the minima, from where the energy or slope breaks from their trend, so barriers beyond that are less sure.", "In HSE06, DD-r²SCAN and HISS an atom moves by over 0.6 Å, so one straight vibration describes the change only roughly.", "In r²SCAN a carrier spread over the cell on relaxing, so there are no values."]}, "run_times": ["HSE06 relaxation and search for lower electronic states in our DFT code, 4 runs (160 atoms): 21 to 38 s each on one H100.", "HSE06 in our DFT code: both charges' relaxations, the points of both curves, and the searches for lower electronic states (160 atoms): 216 s on one H100.", "HSE06 relaxation of the perfect supercell, and band edges in the primitive cell, in our DFT code (160 atoms): 12 s on one H200.", "HSE06 electron–phonon couplings with the band edges in our DFT code (160 atoms): 46 s on one H100.", "DD-r²SCAN in our DFT code: both charges' relaxations, the points of both curves, and the searches for lower electronic states (160 atoms): 305 s on one H100.", "DD-r²SCAN relaxation of the perfect supercell, and band edges in the primitive cell, in our DFT code (160 atoms): 15 s on one H100.", "HISS in our DFT code: both charges' relaxations, the points of both curves, and the searches for lower electronic states (160 atoms): 356 s on one H100.", "HISS relaxation of the perfect supercell, and band edges in the primitive cell, in our DFT code (160 atoms): 33 s on one H200.", "r²SCAN in our DFT code: both charges' relaxations, the points of both curves, and the searches for lower electronic states (160 atoms): 1,261 s on 32 vCPUs (AMD EPYC 9755).", "r²SCAN relaxation of the perfect supercell, and band edges in the primitive cell, in our DFT code (160 atoms): 17 s on 32 vCPUs (AMD EPYC)."]}